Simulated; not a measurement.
{"formula": "TaCrMn", "space_group": "Imma", "property": "surface energy and work function", "of": {"face": "(1 1 0)", "terminations": ["half a plane of Ta, with CrMn at 0.86 Å beneath it as cut", "half a plane of Ta, with CrMn at 0.86 Å beneath it as cut"], "pattern": "1 of 2 that end so"}, "method": {"name": "r²SCAN on a slab", "program": "dft"}, "notes": ["The cut leaves half of one plane on each side, and a face that ends in a whole plane can have very different values.", "The cut breaks 21.1 Ta–Cr (2.83 to 2.90 Å), 21.1 Ta–Mn (2.84 to 2.86 Å), 8.4 Cr–Mn (2.43 to 2.44 Å), 8.4 Ta–Ta (2.95 to 3.02 Å), 4.2 Cr–Cr (2.41 Å) and 4.2 Mn–Mn (2.49 Å) bonds per nm², for the two new faces together.", "The slab's two sides end in the same planes, but their atoms may lie differently, so its energy and stress are their means, and any pair of numbers has one for each.", "The slab is bare and stoichiometric. A learned potential (PET-OMat) chose its cut and starting positions, from which r²SCAN relaxed it, with its middle held.", "The values leave out spin–orbit coupling.", "The remaining notes are on the crystal's structure and ground state.", "r²SCAN puts the magnetic metals Cr, Fe and Co too low in energy beside many of their compounds, so one that has been made can seem unstable, most of all where that element is among its competing phases.", "r²SCAN can give a metal moments that are too large, or that the real one lacks, and can choose the wrong order."], "caution": "Some of these results are doubtful; see the notes after them.", "structure": {"cell": {"a": 4.811, "b": 4.978, "c": 6.856}, "sites": [["Ta", "4e", 0, 0.25, 0.6246], ["Cr", "4c", 0.25, 0.25, 0.25], ["Mn", "4a", 0, 0, 0]], "relaxed_in": "r²SCAN", "starting_structure": "a calculated one from the Alexandria database", "slab": {"atoms": 72, "thickness_A": 10.4, "surface_cell": {"a": 4.86, "b": 19.51, "gamma": 90.6}}}, "values": {"mean_surface_energy_J_per_m2": null, "work_function_eV": null}, "ground_state": {"method": "r²SCAN", "program": "dft", "energy_above_hull_meV_per_atom": 90, "magnetic_order": "antiferromagnetic"}, "notes_on_the_results": {"notes": ["The slab, or the cell that it's set against, may not have kept the crystal's state of spins and orbitals. So its figures are unreliable, and none is given as a value.", "The remaining notes are on the crystal's structure and ground state.", "In its magnetic order, a distortion strains the crystal by up to 0.2%, which is averaged out in the structure that is given."], "on_the_method": {"known_error": "None applies, since it gives no value."}}, "run_times": {"this_property": ["The learned potential PET-OMat, first guess at the structure, which DFT may not use (12 atoms): 8 s on 4 vCPUs (AMD EPYC).", "The learned potential PET-OMat, screening and relaxations of candidate slabs, 4 runs (at most 96 atoms): from 55 s (1 face) to 4.0 min (12 faces) on 16 vCPUs, summing to 7.3 min.", "r²SCAN relaxation in a fixed cell, 5 runs (spin-polarised, cell with vacuum): from 3.0 min (24 atoms, 64 k-points, 7 steps) to 50 min (72 atoms, 16 k-points, 13 steps) on 16 vCPUs (Intel Xeon), summing to 2.0 h.", "r²SCAN single point, 10 runs (spin-polarised): from 69 s (12 atoms, 1,296 k-points) to 42 min (72 atoms, 36 k-points, cell with vacuum) on 16 vCPUs (Intel Xeon), summing to 94 min.", "Together these used 60 vCPU-hours.", "These runs were for 5 cuts of its faces together."]}}